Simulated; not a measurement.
{"material": "amorphous Tm₀.₉Zn₀.₁O₁.₄₅ on Ge", "family": "amorphous insulators on silicon, germanium and other cubic channels", "design": {"channel": "Ge", "host": "Tm", "guest": "Zn", "share": 0.1, "nitrogen": 0}, "what": "one cell of amorphous Tm₀.₉Zn₀.₁O₁.₄₅", "formula": "Tm36Zn4O58", "method": "Quenched from the melt with the learned potential PET-MAD, which also gave the vibrations, and relaxed with its cell in r²SCAN (our DFT code). The gap with vibrations is from one snapshot, so its difference from the gap at rest is noisy. A gap is at Γ. It passes over one filled level for every 20 anions, and up to as many empty ones that are spread over fewer than ten atoms. The optical permittivity is from r²SCAN in VASP.", "check_against_measurements": {"summary": "This method failed its check, against internal photoemission from one group on 12 channels and photoemission from seven groups on silicon. Between channels, a change in the insulator's conduction edge over the channel's valence edge was 0.68 eV off (root mean square), where 0.5 was allowed and predicting no change gives 0.70. A change of insulator was 0.69 eV off for electrons, against 0.64, and 0.87 for holes, against 0.92. Without silica, both were about twice as far off as predicting no change. Against internal photoemission, the conduction edges of insulators other than silica lay 0.5 eV too low on silicon, on average, and 0.5 eV too high on germanium. Barriers for holes were 0.7 eV too high on average, and Al₂O₃'s and HfO₂'s on silicon 0.9 to 2.3 eV too high. Nine of the alloy channels weren't compared, SiGe among them. The channel's gap, which the barrier for electrons subtracts, is unchecked, as are the density, the permittivity and the bonds.", "properties": {}}, "known_limit": "Where our DFT code holds a lanthanide's 4f shell in the core, it uses pslibrary's PAW files with an added f projector. That projector was set by agreement with VASP, so a repeat in VASP isn't wholly independent.", "caveats": ["The learned potential treated Tm as Lu. DFT has Tm with its 4f shell in the core, so the edges leave out any 4f levels.", "By our own rule, a cell is partly crystallised if its cations' strongest Bragg peak is over half a perfect crystal's. Glassy ones have 0.15 to 0.4 of it, and some lie between.", "The hybrid's gaps of these glasses can miss those of real films by about 2 eV either way. Silica's is 9.9 eV against a measured 8.9 (Afanas'ev and Stesmans, 2000)."], "quench_ps": 14.4, "partly_crystallised": false, "density_g_cm3": 9.005, "optical_permittivity_zz": 3.887, "gap_ev": {"r2scan": 3.583, "hse06": 4.627, "dielectric_dependent_pbe0": 5.431, "dielectric_dependent_pbe0_with_vibrations": 5.104}, "cations": {"Tm": {"anions_around": 6.25, "median_bond_angstrom": 2.24}, "Zn": {"anions_around": 3.75, "median_bond_angstrom": 1.964}}, "largest_force_left_ev_angstrom": 0.04, "structure_from_learned_potential": {"lattice_angstrom": [[11.057, 0.0, 0.0], [0.0, 11.057, 0.0], [0.0, 0.0, 11.057]], "sites_fractional": [["O", 0.4748, 0.9807, 0.1281], ["Tm", 0.3302, 0.1094, 0.1242], ["Tm", 0.9893, 0.7222, 0.8574], ["O", 0.897, 0.555, 0.1757], ["Tm", 0.7455, 0.4949, 0.8779], ["Tm", 0.0423, 0.5708, 0.3257], ["O", 0.9227, 0.0895, 0.7735], ["O", 0.2612, 0.9528, 0.244], ["Tm", 0.7696, 0.0646, 0.6484], ["O", 0.61, 0.7421, 0.4865], ["O", 0.0282, 0.0555, 0.3241], ["O", 0.7347, 0.2958, 0.3354], ["O", 0.8404, 0.931, 0.5194], ["O", 0.8568, 0.6515, 0.4376], ["Tm", 0.7471, 0.633, 0.6077], ["Tm", 0.4382, 0.5851, 0.7731], ["O", 0.9633, 0.3152, 0.1856], ["O", 0.9004, 0.1795, 0.5135], ["O", 0.8548, 0.3622, 0.961], ["Tm", 0.8444, 0.733, 0.118], ["Zn", 0.5226, 0.4909, 0.4401], ["Tm", 0.6701, 0.9802, 0.1291], ["O", 0.425, 0.9988, 0.682], ["O", 0.0588, 0.7686, 0.3241], ["O", 0.9081, 0.7121, 0.6839], ["Zn", 0.0762, 0.2093, 0.0937], ["O", 0.3541, 0.7368, 0.6814], ["O", 0.6717, 0.1929, 0.7879], ["O", 0.631, 0.1801, 0.5431], ["Tm", 0.064, 0.9167, 0.1889], ["O", 0.1846, 0.0885, 0.7735], ["Tm", 0.7761, 0.375, 0.1672], ["O", 0.9953, 0.8176, 0.0288], ["Tm", 0.8153, 0.1666, 0.9338], ["O", 0.6545, 0.4602, 0.5514], ["O", 0.1294, 0.8376, 0.8136], ["O", 0.4096, 0.7465, 0.2036], ["Tm", 0.0694, 0.9974, 0.9005], ["Tm", 0.0103, 0.4485, 0.0426], ["O", 0.5946, 0.5556, 0.2942], ["Tm", 0.6664, 0.8117, 0.8833], ["Tm", 0.2184, 0.0223, 0.414], ["Tm", 0.2565, 0.5262, 0.9855], ["O", 0.6568, 0.9295, 0.7189], ["Tm", 0.5183, 0.8299, 0.6261], ["Tm", 0.527, 0.3239, 0.0184], ["O", 0.3447, 0.8524, 0.4757], ["Tm", 0.5315, 0.0531, 0.8405], ["O", 0.453, 0.2487, 0.1831], ["O", 0.6867, 0.2104, 0.0838], ["Tm", 0.5258, 0.6161, 0.1241], ["Tm", 0.4501, 0.899, 0.3149], ["O", 0.0664, 0.5517, 0.876], ["O", 0.3877, 0.6612, 0.9572], ["O", 0.1128, 0.6429, 0.5627], ["O", 0.6546, 0.7789, 0.0898], ["Tm", 0.3608, 0.8414, 0.0372], ["Tm", 0.833, 0.0307, 0.3657], ["O", 0.1995, 0.226, 0.2256], ["Tm", 0.8101, 0.3521, 0.5007], ["O", 0.4839, 0.8764, 0.8945], ["O", 0.1122, 0.9548, 0.5648], ["Tm", 0.2851, 0.3636, 0.5419], ["O", 0.9696, 0.0879, 0.0397], ["Tm", 0.5591, 0.2022, 0.3408], ["O", 0.1284, 0.3353, 0.6804], ["Tm", 0.5767, 0.3239, 0.6749], ["Tm", 0.2514, 0.9065, 0.6901], ["Zn", 0.7044, 0.6655, 0.3621], ["Tm", 0.0593, 0.1488, 0.6363], ["Tm", 0.0424, 0.2507, 0.353], ["Tm", 0.3109, 0.388, 0.2471], ["O", 0.5688, 0.4338, 0.8312], ["O", 0.229, 0.4961, 0.3946], ["O", 0.2159, 0.981, 0.0223], ["O", 0.1797, 0.202, 0.4836], ["Tm", 0.2639, 0.2646, 0.8265], ["O", 0.4112, 0.1818, 0.9381], ["O", 0.3975, 0.2568, 0.6641], ["Tm", 0.9836, 0.7963, 0.516], ["O", 0.4083, 0.0815, 0.4012], ["O", 0.1558, 0.3212, 0.9819], ["O", 0.9814, 0.4178, 0.4457], ["O", 0.8439, 0.9075, 0.2143], ["Tm", 0.0308, 0.5028, 0.6754], ["O", 0.4048, 0.523, 0.5798], ["O", 0.7095, 0.996, 0.943], ["O", 0.654, 0.478, 0.0537], ["O", 0.8104, 0.6732, 0.9296], ["Zn", 0.4516, 0.1189, 0.5632], ["O", 0.4291, 0.3437, 0.4051], ["O", 0.6136, 0.6795, 0.7453], ["Tm", 0.2907, 0.6623, 0.5023], ["O", 0.3137, 0.45, 0.8238], ["O", 0.4027, 0.4612, 0.0945], ["O", 0.8412, 0.4643, 0.6918], ["O", 0.6395, 0.0206, 0.3174], ["O", 0.154, 0.5168, 0.1581]]}, "structure_after_r2scan": {"lattice_angstrom": [[10.932, 0.185, -0.457], [0.185, 10.781, 0.215], [-0.457, 0.215, 11.404]], "sites_fractional": [["O", 0.4726, 0.9786, 0.1344], ["Tm", 0.3333, 0.108, 0.1824], ["Tm", 0.9775, 0.7442, 0.868], ["O", 0.8973, 0.5571, 0.1816], ["Tm", 0.7411, 0.5011, 0.8753], ["Tm", 0.0291, 0.5681, 0.3427], ["O", 0.927, 0.0644, 0.7874], ["O", 0.2395, 0.9528, 0.2589], ["Tm", 0.7699, 0.0562, 0.6536], ["O", 0.6089, 0.7536, 0.4592], ["O", 0.0229, 0.0453, 0.347], ["O", 0.759, 0.2709, 0.3346], ["O", 0.8373, 0.9193, 0.5282], ["O", 0.8605, 0.6361, 0.4441], ["Tm", 0.7575, 0.6365, 0.6096], ["Tm", 0.4329, 0.5788, 0.7663], ["O", 0.9714, 0.3084, 0.1794], ["O", 0.8927, 0.1674, 0.5396], ["O", 0.8519, 0.3599, 0.9638], ["Tm", 0.8354, 0.7379, 0.1106], ["Zn", 0.512, 0.4903, 0.4368], ["Tm", 0.6648, 0.9962, 0.1237], ["O", 0.3955, 0.9955, 0.6297], ["O", 0.0796, 0.7638, 0.3602], ["O", 0.9284, 0.7087, 0.6895], ["Zn", 0.086, 0.2007, 0.0901], ["O", 0.3505, 0.7371, 0.6663], ["O", 0.6817, 0.1962, 0.7709], ["O", 0.6254, 0.1786, 0.5389], ["Tm", 0.0498, 0.9148, 0.2108], ["O", 0.1904, 0.0828, 0.791], ["Tm", 0.7847, 0.3634, 0.1635], ["O", 0.9924, 0.824, 0.0419], ["Tm", 0.8099, 0.1617, 0.9297], ["O", 0.6652, 0.4664, 0.5358], ["O", 0.1739, 0.817, 0.887], ["O", 0.3995, 0.7461, 0.1786], ["Tm", 0.0768, 0.9991, 0.9233], ["Tm", 0.0177, 0.4493, 0.0485], ["O", 0.5809, 0.5445, 0.2905], ["Tm", 0.6263, 0.8175, 0.8796], ["Tm", 0.2383, 0.9872, 0.4393], ["Tm", 0.253, 0.5814, 0.9745], ["O", 0.6351, 0.9324, 0.7125], ["Tm", 0.5104, 0.8263, 0.5999], ["Tm", 0.5241, 0.3266, 0.0191], ["O", 0.3641, 0.8237, 0.4481], ["Tm", 0.5131, 0.0832, 0.7969], ["O", 0.4597, 0.2619, 0.1857], ["O", 0.6925, 0.2049, 0.0801], ["Tm", 0.5284, 0.6196, 0.1112], ["Tm", 0.4745, 0.871, 0.3095], ["O", 0.0523, 0.5684, 0.8948], ["O", 0.4247, 0.6788, 0.9361], ["O", 0.1111, 0.6103, 0.5687], ["O", 0.6427, 0.7864, 0.081], ["Tm", 0.3549, 0.8685, 0.0251], ["Tm", 0.8287, 0.033, 0.3774], ["O", 0.2045, 0.2497, 0.2307], ["Tm", 0.8261, 0.351, 0.4983], ["O", 0.4402, 0.9161, 0.866], ["O", 0.1268, 0.9297, 0.5908], ["Tm", 0.2705, 0.3598, 0.5403], ["O", 0.9682, 0.0799, 0.0505], ["Tm", 0.5689, 0.2052, 0.345], ["O", 0.1269, 0.3232, 0.6755], ["Tm", 0.5785, 0.3364, 0.6574], ["Tm", 0.2707, 0.8984, 0.7387], ["Zn", 0.7013, 0.6428, 0.3648], ["Tm", 0.0694, 0.1309, 0.6375], ["Tm", 0.0573, 0.2383, 0.3443], ["Tm", 0.3149, 0.4113, 0.2358], ["O", 0.5672, 0.4285, 0.8218], ["O", 0.2257, 0.4977, 0.3861], ["O", 0.2277, 0.0314, 0.0379], ["O", 0.1926, 0.1809, 0.4928], ["Tm", 0.2543, 0.2727, 0.8369], ["O", 0.4271, 0.2013, 0.9162], ["O", 0.4048, 0.2507, 0.668], ["Tm", 0.9921, 0.7908, 0.5288], ["O", 0.4137, 0.0702, 0.3765], ["O", 0.1397, 0.3149, 0.9727], ["O", 0.9908, 0.3959, 0.431], ["O", 0.841, 0.9036, 0.2216], ["Tm", 0.0471, 0.5052, 0.712], ["O", 0.4085, 0.5129, 0.5787], ["O", 0.6871, 0.9992, 0.936], ["O", 0.6578, 0.4827, 0.0472], ["O", 0.8003, 0.6906, 0.9236], ["Zn", 0.442, 0.1361, 0.5362], ["O", 0.4258, 0.3333, 0.415], ["O", 0.6115, 0.6769, 0.7305], ["Tm", 0.2744, 0.6587, 0.4953], ["O", 0.2718, 0.4819, 0.8157], ["O", 0.3973, 0.4732, 0.0734], ["O", 0.8483, 0.4699, 0.7], ["O", 0.6416, 0.0218, 0.3106], ["O", 0.1685, 0.5305, 0.1386]]}, "run_times": ["r²SCAN and HSE06 on the channel's crystal in our DFT code (8 atoms): 44 s on 16 vCPUs (Intel Xeon).", "melt, quench and vibrations of the glass with PET-MAD, 6 runs (98 atoms): 1,172 to 2,228 s each on 4 vCPUs (AMD EPYC, Intel Xeon).", "r²SCAN relaxation of the glass in our DFT code, 6 runs (98 atoms): 175 to 570 s each on 16 vCPUs (AMD EPYC, Intel Xeon).", "levels of the glass in our DFT code, once with HSE06 and twice with dielectric-dependent PBE0, 6 runs (98 atoms): 226 to 388 s each on 16 vCPUs (AMD EPYC, Intel Xeon).", "melt and quench of the insulator on the channel with PET-MAD, 10 runs (229 atoms): 565 to 1,165 s each on 16 vCPUs (AMD EPYC, Intel Xeon).", "r²SCAN relaxation of the stack in our DFT code, 10 runs (229 atoms): 271 to 561 s each on 16 vCPUs (AMD EPYC, Intel Xeon)."]}